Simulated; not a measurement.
{"formula": "Ti3VN4", "space_group": "Cmmm", "property": "vacancy", "of": {"defect": "N vacancy", "site": ["N", "4h", 0.2469, 0, 0.5], "charge": 0}, "method": {"name": "r²SCAN supercell, relaxed in a fixed cell", "program": "dft", "known_error": "In 25 pure metals the vacancy's energy was 0.3 eV from the measured one on average and up to 1.1 eV off; no alloy or metallic compound was checked, and of magnetic compounds only two oxides, whose O vacancies were 0.3 and 0.9 eV too high."}, "notes": ["It is in an antiferromagnetic supercell of 96 atoms that repeats every 10.3 Å.", "In the compound the chemical potential of N is at most its element's, and wherever it is lower, the vacancy costs less by as much.", "An element's sites are numbered in the order in which the structure lists them.", "The remaining notes are on the crystal's structure and ground state.", "r²SCAN can give a metal moments that are too large, or that the real one lacks, and can choose the wrong order."], "structure": {"cell": {"a": 5.97, "b": 8.435, "c": 2.982}, "sites": [["Ti", "2a", 0, 0, 0], ["Ti", "4f", 0.25, 0.25, 0.5], ["V", "2b", 0.5, 0, 0], ["N", "4h", 0.2469, 0, 0.5], ["N", "4i", 0, 0.2493, 0]], "relaxed_in": "r²SCAN", "starting_structure": "a calculated one from the Alexandria database"}, "values": {"formation_energy_with_its_atom_put_in_its_element_eV": 2.87, "the_same_with_no_atom_moved_eV": 3.12, "element_as": "N₂ molecules", "change_of_net_moment_muB": 0.0}, "ground_state": {"method": "r²SCAN", "program": "dft", "energy_above_hull_meV_per_atom": 10, "magnetic_order": "antiferromagnetic"}, "notes_on_the_results": {"notes": ["Of the sites that DFT relaxed, the cheapest is N1.", "Relaxing moves the nearest atoms: 4 Ti by 0.09 Å outwards; 2 V by 0.04 Å outwards.", "A learned potential (PET-OMat) finds the crystal itself ready to distort, which may be its own error, so DFT started from the undistorted crystal. Other minima weren't looked for, and one may be lower. Also relaxed: N2, 0.04 eV higher (its largest move is Ti's 0.09 Å)."]}, "run_times": {"this_property": ["The learned potential PET-OMat, relaxations of a supercell with a vacancy (95 atoms, 2 defect positions): 40 s on 16 vCPUs (AMD EPYC).", "r²SCAN relaxation in a fixed cell, 3 runs (3×3×3 k-mesh, spin-polarised): from 4.2 min (95 atoms, 5 steps) to 13 min (95 atoms, 6 steps) on 16 vCPUs (Intel Xeon), summing to 23 min.", "r²SCAN single point, 4 runs (spin-polarised): from 3.4 min (95 atoms, 3×3×3 k-mesh) to 17 min (95 atoms, 192 k-points) on 16 vCPUs (Intel Xeon), summing to 34 min.", "r²SCAN single point (16 atoms, 162 k-points, spin-polarised): 29 s on 4 vCPUs (Intel Xeon).", "Together these used 15 vCPU-hours.", "Its runs, timed or not, include those on the perfect crystal, but not any shared ones behind its element's energy."]}}